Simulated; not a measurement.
{"formula": "LaGd2Mg3Ir2Pt", "space_group": "Amm2", "property": "orbital make-up of the electronic states", "method": {"name": "r²SCAN, with Löwdin's projections of the states", "program": "our DFT code", "known_error": "In our tests on 61 crystals, our DFT code and VASP agreed within 0.05 eV on a centre and 1 point on a share nine times in ten, but another choice of orbitals often changes a share by 10 to 60% of itself, and typically moves a centre by 0.1 eV, or by 0.3 for an early metal's d and 0.7 for a metal's p."}, "notes": ["Our DFT code projects the states on free atoms' orbitals, made orthogonal by Löwdin's method, and our own script averages over energy, so counts and shares are approximate.", "A shell's centre is the mean energy of the middle 80% of its filled states, over all its element's atoms, and its marks are the means around their 10% and 90% points. Its count includes its share of the bonds, so a formally empty shell has one too.", "r²SCAN puts Gd's filled 4f states about 3 eV too high, and its empty ones too low.", "Energies are from the Fermi level, and states are counted down to −12 eV, or −17 for La 5d and Gd 5d. A shell may have gaps between its marks, so its centre is a mean and needn't be a level. Weight in a distant band can pull a mark far out, and the centre too.", "Densities of states are of both spins, and are converged to about 5%, except beside narrow peaks and in dips. Those at the Fermi level are averaged over about 0.1 eV, so beside a steep edge they take in its tail.", "The rest of the states lies in shells that aren't named, such as most elements' outer s, or in no orbital, as between the atoms. Most metals' empty p shells aren't projected on, so their neighbours' counts and shares take in part of that weight.", "The d shells of La and Gd are wide enough to take in part of the neighbours' states, so their weight in the filled states and at the Fermi level can be too high.", "The f shell of La is empty in the free atom, so its count is mixed in from other states, and its weight in the filled states and at the Fermi level depends much on the projection.", "The remaining notes are on the crystal's structure and ground state.", "r²SCAN can choose the wrong magnetic order in a metal."], "values": {"filled_shells": {"La 5d": {"electrons_per_atom": 2.5, "centre_eV": -2.56, "lower_mark_eV": -4.4, "upper_mark_eV": -0.4}, "La 4f": {"electrons_per_atom": 0.2, "centre_eV": -1.91, "lower_mark_eV": -3.3, "upper_mark_eV": -0.3}, "Gd 5d": {"electrons_per_atom": 2.3, "centre_eV": -2.54, "lower_mark_eV": -4.3, "upper_mark_eV": -0.4}, "Gd 4f": {"electrons_per_atom": 7.1, "centre_eV": -5.26, "lower_mark_eV": -5.3, "upper_mark_eV": -5.2}, "Ir 5d": {"electrons_per_atom": 8.3, "centre_eV": -2.41, "lower_mark_eV": -3.3, "upper_mark_eV": -1.5}, "Pt 5d": {"electrons_per_atom": 9.3, "centre_eV": -3.53, "lower_mark_eV": -4.3, "upper_mark_eV": -2.6}}, "states_at_the_fermi_level_per_eV_per_atom": 0.54, "mean_states_per_eV_per_atom_in_ranges_from_the_fermi_level": {"−1.5 to 0 eV": 0.42, "−0.3 to 0 eV": 0.49, "0 to 0.3 eV": 0.64, "0 to 1.5 eV": 0.66}, "shares_at_the_fermi_level_percent": {"Gd 5d": 32, "La 5d": 16, "Ir 5d": 12, "Pt 5d": 3, "La 4f": 2, "Gd 4f": 1, "the rest": 34}, "states_at_the_fermi_level_per_eV_per_atom_of_its_element": {"La 5d": 0.76, "La 4f": 0.096, "Gd 5d": 0.78, "Gd 4f": 0.034, "Ir 5d": 0.29, "Pt 5d": 0.12}}, "structure": {"cell": {"a": 4.076, "b": 12.758, "c": 7.45}, "sites": [["La", "2a", 0, 0, 0], ["Gd", "4d", 0, 0.2078, 0.371], ["Mg", "2b", 0.5, 0, 0.3394], ["Mg", "4e", 0.5, 0.1233, 0.6967], ["Ir", "4e", 0.5, 0.1692, 0.0764], ["Pt", "2a", 0, 0, 0.5713]], "relaxed_in": "r²SCAN", "starting_structure": "a calculated one from the Open Quantum Materials Database"}, "ground_state": {"method": "r²SCAN", "program": "our DFT code", "energy_above_hull_meV_per_atom": 0, "magnetic_order": "antiferromagnetic"}, "notes_on_the_results": {"notes": ["Within 1.5 eV of the Fermi level the density of states, per eV and atom and averaged over about 0.1 eV, is highest (0.78) at the upper end of that range. Within 1.5 eV of the Fermi level it is lowest (0.28) at −0.75 eV.", "These states are calculated without spin–orbit coupling, which would split Gd 4f, Ir 5d and Pt 5d."]}, "run_times": {"this_property": ["Our DFT code, r²SCAN single point with density of states (18 atoms, 6×6×6 k-mesh, 11×11×11 k-mesh for the density of states, spin-polarised): 2.5 min on 16 vCPUs (AMD EPYC)."]}}